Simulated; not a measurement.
{"formula": "Ba2Au3In4Ge", "space_group": "P-4m2", "property": "relaxed structure and formation energy", "method": {"name": "r²SCAN", "program": "dft", "known_error": "On alloys and other crystals with few anions or none in our tests, it missed measured formation enthalpies by 0.05 eV per atom and volumes by 1.5% on average. Its competing phases and elements may have used any of our builds. Put on one zero, their energies agreed within 0.13 meV per atom in nine of ten, but about one magnetic run in fifty ended in another state."}, "notes": ["A learned potential took the relaxation's first steps, and DFT finished it. No distortion of lower symmetry was looked for, except any that an order of spins or orbitals brings, so the crystal may be unstable against one.", "The values with spin–orbit coupling rest on a further run, with no atom moved. All the others leave it out.", "The hull is built from a list of measured and predicted phases of these elements, in the same method. Most of those were relaxed by a learned potential and then loosely by DFT, which in a few left the potential's cell as it was.", "In our tests the cohesive energies of 22 transition metals missed by 0.4 eV per atom on average, and a compound carries its elements' errors in proportion.", "The states at the Fermi level are averaged over about 0.1 eV.", "A label such as Au1 counts that element's sites, in the structure's order.", "The formation energy is relative to bcc Ba, fcc Au, tetragonal In and diamond Ge.", "Our list of phases has no other structure of this formula, so none was compared."], "structure": {"cell": {"a": 4.848, "c": 11.23}, "sites": [["Ba", "2g", 0, 0.5, 0.2435], ["Au", "1a", 0, 0, 0], ["Au", "2g", 0, 0.5, 0.6283], ["In", "1c", 0.5, 0.5, 0.5], ["In", "1d", 0, 0, 0.5], ["In", "2g", 0, 0.5, 0.8726], ["Ge", "1b", 0.5, 0.5, 0]], "relaxed_in": "r²SCAN", "before_relaxation": {"source": "a calculated one from the Alexandria database", "space_group": "P-4m2", "cell": {"a": 4.977, "c": 11.035}, "sites": [["Ba", "2g", 0, 0.5, 0.241], ["Au", "1a", 0, 0, 0], ["Au", "2g", 0, 0.5, 0.6264], ["In", "1c", 0.5, 0.5, 0.5], ["In", "1d", 0, 0, 0.5], ["In", "2g", 0, 0.5, 0.8759], ["Ge", "1b", 0.5, 0.5, 0]]}}, "values": {"formation_energy_eV_per_atom": -0.601, "energy_above_hull_meV_per_atom": 29, "cohesive_energy_eV_per_atom": 3.38, "band_gap_eV": 0.0, "states_at_fermi_level_per_eV_per_atom": 0.54, "unenhanced_sommerfeld_coefficient_mJ_per_K2_per_mol_of_atoms": 1.28, "density_g_per_cm3": 8.79, "volume_Å3_per_atom": 26.39, "magnetic_order": "none", "formation_energy_with_spin_orbit_eV_per_atom": -0.61, "band_gap_with_spin_orbit_eV": 0.0, "states_at_fermi_level_with_spin_orbit_per_eV_per_atom": 0.53, "dimensions_of_bonding": 3, "is_polar": false, "nearest_neighbours_Å": {"Au–In": 2.74, "In–Ge": 2.81, "Ba–Au": 3.65}, "neighbours": {"Ba": "6 Au (2 at 3.65 and 4 at 3.72 Å), 2 Ge at 3.65 Å and 8 In (4 at 3.67 and 4 at 3.76 Å)", "Au1": "4 In at 2.81 Å, 4 Ge at 3.43 Å and 4 Ba at 3.65 Å", "Au2": "5 In (1 at 2.74 and 4 at 2.82 Å) and 4 Ba at 3.72 Å", "In1 and In2": "4 Au at 2.82 Å, 4 In at 3.43 Å and 4 Ba at 3.76 Å [distorted cuboctahedron]", "In3": "3 Au (1 at 2.74 and 2 at 2.81 Å), 2 Ge at 2.81 Å and 4 Ba at 3.67 Å", "Ge": "4 In at 2.81 Å, 4 Au at 3.43 Å and 4 Ba at 3.65 Å"}, "lowest_mixture_of_other_formulas": [{"formula": "BaAu2In2", "space_group": "Pnma", "share_of_atoms": 0.5, "formation_energy_eV_per_atom": -0.658, "structure_is_from": "the Materials Project"}, {"formula": "BaAuIn2Ge", "space_group": "I4mm", "share_of_atoms": 0.5, "formation_energy_eV_per_atom": -0.601, "structure_is_from": "OQMD"}], "energy_above_that_mixture_meV_per_atom": 29}, "notes_on_the_results": {"notes": ["No lower state came from starting with parallel spins."]}, "run_times": {"relaxation_and_ground_state": ["The learned potential PET-MAD, first guess at the structure, which DFT may not use (10 atoms): 13 s on 4 vCPUs (AMD EPYC).", "r²SCAN single point, 5 runs (10 atoms): from 18 s (128 k-points, light settings) to 37 s (384 k-points) on 4 vCPUs (AMD EPYC), summing to 2.3 min.", "r²SCAN relaxation, 2 runs (10 atoms): 10 s (144 k-points, 4 steps) and 24 s (384 k-points, 5 steps) on 16 vCPUs (AMD EPYC).", "r²SCAN single point with band energies (10 atoms, 192 k-points, bands at 104 k-points): 21 s on 16 vCPUs (AMD EPYC).", "r²SCAN single point with density of states (10 atoms, 72 k-points, 576-point k-mesh for the density of states): 25 s on 4 vCPUs (AMD EPYC).", "r²SCAN+SOC single point with density of states (10 atoms, 72 k-points, 576-point k-mesh for the density of states): 34 s on 16 vCPUs (AMD EPYC).", "Together these used 35 vCPU-minutes."]}}